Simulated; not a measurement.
{"formula": "Sr9Pb3N2", "space_group": "P-3m1", "property": "plasma frequency and Fermi velocity", "method": {"name": "r²SCAN", "program": "The DFT code and BoltzTraP2 26.3.1", "known_error": "In our tests on 28 metals, its plasma frequencies missed the measured ones by 13% in the median and were mostly too high, most of all in the magnets Fe and FeSn, at 1.7 and 2.6 times the measured."}, "notes": ["BoltzTraP2 interpolated the bands from 156 irreducible k-points. The sums over the Fermi surface are at 300 K, without spin–orbit coupling. The plasma frequency is Drude's, unscreened. All electrons are taken to have one mean free path λ, which isn't calculated. Correlations that make electrons heavier are left out.", "These are the figures of the magnetic order that is given, and can change much with that order.", "The remaining notes are on the crystal's structure and ground state.", "r²SCAN can give a metal moments that are too large, or that the real one lacks, and can choose the wrong order."], "structure": {"cell": {"a": 7.481, "c": 9.189}, "sites": [["Sr", "3e", 0.5, 0, 0], ["Sr", "6i", 0.1749, 0.8251, 0.3213], ["Pb", "1a", 0, 0, 0], ["Pb", "2d", "1/3", "2/3", 0.6629], ["N", "2d", "1/3", "2/3", 0.1706]], "relaxed_in": "r²SCAN", "starting_structure": "a calculated one from the Alexandria database"}, "values": {"plasma_frequency_eV": 1.92, "rms_fermi_velocity_1e5_m_per_s": 3.11, "resistivity_times_mean_free_path_1e-16_ohm_m2": 46.9, "lowest_plasma_frequency_eV": 1.79, "highest_plasma_frequency_eV": 1.98, "resistivity_times_mean_free_path_along_best_axis_1e-16_ohm_m2": 43.7, "resistivity_times_mean_free_path_along_worst_axis_1e-16_ohm_m2": 54.9, "spin_polarisation_of_current_percent": -13}, "ground_state": {"method": "r²SCAN", "program": "dft", "energy_above_hull_meV_per_atom": 0, "magnetic_order": "ferromagnetic"}, "notes_on_the_results": {"notes": ["The plasma frequency is 1.98 eV in the ab plane and 1.79 along c, with a root mean square of 1.92.", "The resistivity times λ is 43.7 × 10⁻¹⁶ Ω m² in the ab plane and 54.9 along c, with a harmonic mean of 46.9.", "The mean plasma frequency is 1.27 eV for the majority spin and 1.44 eV for the minority spin, which add in squares. In these sums the two spins have 0.28 and 0.19 states per eV and atom, with root-mean-square velocities of 2.65 and 3.69 × 10⁵ m/s. With one relaxation time, the current's spin polarisation is 13%, in favour of the minority spin.", "The remaining notes are on the crystal's structure and ground state.", "Spin–orbit coupling takes the ground state's density of states at the Fermi level from 0.47 to 0.34 per eV per atom."]}, "run_times": {"this_property": ["r²SCAN single point with band energies, 5 runs (14 atoms, 288 k-points, spin-polarised): from 15 s (bands at 60 k-points) to 91 s (bands at 320 k-points) on 16 vCPUs, summing to 4.1 min.", "BoltzTraP2, band interpolation and Boltzmann transport, 3 runs (14 atoms, 9 bands): from 2 s (156 irreducible k-points) to 4 s (31 irreducible k-points) on 4 vCPUs (AMD EPYC), summing to 9 s.", "Together these used 66 vCPU-minutes."]}}